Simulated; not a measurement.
{"material": "amorphous Ga₇₈Sn₂₂ oxide", "family": "amorphous oxide semiconductors", "design": {"base": "Ga", "second": "Sn", "second_percent": 22, "third": null, "third_percent": 0, "fourth": null, "fourth_percent": 0}, "nominal_atomic_percent": {"Ga": 29.89, "O": 61.69, "Sn": 8.43}, "method": "The learned potential PET-MAD-S 1.6 cooled 6 melts of about 100 atoms (starting temperature 3100 to 3900 K) at 69 to 85 K/ps, with its pressure corrected to DFT's, to 45% of their starting temperature, and then to 300 K in a few ps. r²SCAN+rVV10 then relaxed each glass's atoms and volume at 0 K. Springs kept the hot anions from pairing. So fast a quench leaves more disorder than a real glass has, and the composition may really crystallise or unmix. VASP then calculated the cells in r²SCAN+rVV10 at one k-point, without spin. A cell counts as relaxed if no force is over 0.15 eV/Å. A learned potential proposes how the ions follow a strain or a field, and directions in which it slides are pinned. That can leave one cell's modulus a fifth too high. The moduli are Voigt's averages, an upper bound. Neighbours are counted within 1.32 times the cation's usual distance to its three nearest anions, and their means are over the cations. The mean bond length averages each kind of bond's median. The formation energy is from the elements' crystals and molecules, whose runs had their own cutoff and k-meshes, with no correction. The electrons' responses are plain r²SCAN's. The spectrum is of independent electrons on a finer mesh, with the empty bands raised by HSE06's shift. Tauc's line is fitted where α is 30,000 to 200,000 per cm, and no gap is given where it ends well below the cells' lowest transitions. The index is at 633 nm, from ε∞ in a finite field, with that spectrum's dispersion.", "check_against_measurements": {"summary": "Against measurements on dense films and bulk glasses of oxides and oxynitrides, this method's mean error, and its root-mean-square error in a change, were: density 1% low and 5% (45 cases); Young's modulus 18% low and 21% (29 cases); index 1% high and 3% (34 cases); dielectric constant κ 3% low and 37% (76 cases); Tauc gap 13% low and 23% (31 cases, and 1 with no value). Over amorphous materials of all sorts, they were 1% high and 2% for 50 bond lengths, and 1% high and 13% for 53 coordination numbers. No formation energy or thermal conductivity was compared.", "properties": {"density": {"bar": "met", "least_change_taken_as_resolved": "12%"}, "Young's modulus": {"bar": "missed, with an error in a change of 21% (23% among films), against a bar of 11% and 64% for predicting no change", "least_change_taken_as_resolved": "26%"}, "refractive index": {"bar": "missed, with an error in a change of 4.1% among films, against a bar of 3.5% and 19% for predicting no change", "least_change_taken_as_resolved": "7%"}, "dielectric constant κ": {"bar": "missed, with an error in a change of 37% (45% among films), against a bar of 15% and 90% for predicting no change", "least_change_taken_as_resolved": "57%"}, "mean bond length": {"bar": "missed, with an error in a change of 2.7% among films, against a bar of 2% and 22% for predicting no change", "least_change_taken_as_resolved": "4%"}, "mean coordination number": {"bar": "missed, with an error in a change of 13% (15% among films), against a bar of 10% and 69% for predicting no change", "least_change_taken_as_resolved": "17%"}}}, "density_g_per_cm3": {"mean": 5.609, "standard_error": 0.045, "cells": 6}, "youngs_modulus_gpa": {"mean": 123.074, "standard_error": 4.838, "cells": 6}, "refractive_index": {"mean": 1.939, "standard_error": 0.004, "cells": 4}, "static_dielectric_constant": {"mean": 12.47, "standard_error": 0.576, "cells": 4}, "mean_coordination": {"mean": 4.874, "standard_error": 0.021, "cells": 6}, "mean_bond_length_angstrom": {"mean": 1.94, "standard_error": 0.002, "cells": 6}, "formation_energy_ev_per_atom": {"mean": -1.928, "standard_error": 0.004, "cells": 6}, "reuss_lower_bound_on_youngs_modulus_gpa": 115.909, "neighbours": {"Ga": {"O": {"number": 4.65, "median_distance_angstrom": 1.899}}, "O": {"Ga": {"number": 2.25, "median_distance_angstrom": 1.899}, "Sn": {"number": 0.777, "median_distance_angstrom": 2.06}}, "Sn": {"O": {"number": 5.667, "median_distance_angstrom": 2.06}}}, "notes_on_the_results": {"remarks": ["HSE06's highest filled and lowest empty levels at Γ, which may be a defect's, lie 2.85, 2.90, 3.12, 2.91 eV apart in the cells. It puts the six levels on each side of the gap 1.19 eV further apart, on average, than r²SCAN does.", "No Tauc gap is given, since the fitted line ends below the cells' lowest transitions.", "The cells' own indices are 1.928, 1.943, 1.944, 1.941, and those cells' mean density is 5.562 g/cm³."]}, "run_times": ["melt and quench on the learned potential PET-MAD-S 1.6 (with VASP's single points, to correct its pressure), 6 runs (99 to 102 atoms): 1,742 to 4,107 s each on 16 vCPUs (AMD EPYC, Intel Xeon).", "r²SCAN+rVV10 relaxation in VASP, 6 runs (99 to 102 atoms): 657 to 1,339 s each on 16 vCPUs (AMD EPYC, Intel Xeon).", "r²SCAN response to a field in VASP, 4 runs (99 to 102 atoms): 1,254 to 4,072 s each on 16 vCPUs (AMD EPYC, Intel Xeon).", "r²SCAN+rVV10 force constants in VASP, 4 runs (99 to 102 atoms): 1,275 to 2,146 s each on 16 vCPUs (AMD EPYC, Intel Xeon).", "r²SCAN+rVV10 elastic constants in VASP, 6 runs (99 to 102 atoms): 1,861 to 4,607 s each on 16 vCPUs (AMD EPYC, Intel Xeon).", "HSE06 levels in VASP, 4 runs (99 to 102 atoms): 264 to 393 s each on 16 vCPUs (AMD EPYC).", "r²SCAN optical spectrum in VASP, 4 runs (99 to 102 atoms): 1,389 to 3,119 s each on 16 vCPUs (AMD EPYC, Intel Xeon)."]}